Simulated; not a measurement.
{"formula": "Ba2Ag5Zn5", "space_group": "Pmmm", "property": "electric field gradients and quadrupole couplings", "method": {"name": "r²SCAN", "program": "dft", "known_error": "In our tests on 74 crystals, 83 quadrupole couplings of various elements lay typically 10% from the measured ones, and within 25% four times in five, though small ones can be far off."}, "notes": ["The gradients are for atoms at rest. Vzz is the tensor's principal value of largest size. A coupling is the size of eQVzz/h, for the isotope's tabulated quadrupole moment Q (Stone, IAEA, INDC(NDS)-0833, 2021). A site's number counts its element's sites in the structure's order."], "caution": "Some of these results are doubtful; see the notes after them.", "values": {"sites": {"Ba1": {"Vzz_1e21_V_per_m2": 7.75, "asymmetry": 0.16, "isotope": "137Ba", "quadrupole_coupling_size_MHz": 44.2, "highest_NQR_line_MHz": 22.2}, "Ba2": {"Vzz_1e21_V_per_m2": 8.88, "asymmetry": 0.02, "isotope": "137Ba", "quadrupole_coupling_size_MHz": 50.7, "highest_NQR_line_MHz": 25.3}, "Ag1": {"Vzz_1e21_V_per_m2": 9.34, "asymmetry": 0.17}, "Ag2": {"Vzz_1e21_V_per_m2": -5.77, "asymmetry": 0.52}, "Ag3": {"Vzz_1e21_V_per_m2": -5.64, "asymmetry": 0.59}, "Zn1": {"Vzz_1e21_V_per_m2": 3.48, "asymmetry": 0.53, "Vzz_axis": "along b", "isotope": "67Zn", "quadrupole_coupling_size_MHz": 10.3, "highest_NQR_line_MHz": 2.93}, "Zn2": {"Vzz_1e21_V_per_m2": 3.54, "asymmetry": 0.85, "Vzz_axis": "at 87° to its shortest bond (to Ag)", "isotope": "67Zn", "quadrupole_coupling_size_MHz": 10.5, "highest_NQR_line_MHz": 2.83}}}, "structure": {"cell": {"a": 4.456, "b": 5.614, "c": 10.234}, "sites": [["Ba", "1a", 0, 0, 0], ["Ba", "1g", 0, 0.5, 0.5], ["Ag", "1d", 0.5, 0, 0.5], ["Ag", "2q", 0, 0, 0.3193], ["Ag", "2r", 0, 0.5, 0.1721], ["Zn", "1f", 0.5, 0.5, 0], ["Zn", "4v", 0.5, 0.2495, 0.2463]], "relaxed_in": "r²SCAN", "starting_structure": "a calculated one from the Alexandria database"}, "ground_state": {"method": "r²SCAN", "program": "dft", "energy_above_hull_meV_per_atom": 61, "magnetic_order": "none"}, "notes_on_the_results": {"notes": ["At Ba1, Ba2, Ag1, Ag2 and Ag3, a coarser mesh of k-points may change the gradient by up to a quarter, or by 0.04 × 10²¹ V/m² where it is small.", "Where the asymmetry is near 1, Vzz's sign and axis say little."]}, "run_times": {"this_property": ["r²SCAN single point with electric field gradients, 2 runs (12 atoms): 16 s (360 k-points) and 52 s (770 k-points) on 16 vCPUs (Intel Xeon)."]}}